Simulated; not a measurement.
{"title": "Si in place of C, by its depth in H-covered diamond(111)", "sort": "surface segregation", "process": "epitaxy on diamond from the vapour, or its doping, pretreatment or contamination", "equation": "Si (deep) + C (shallow) → Si (shallow) + C (deep)", "surface": "H-covered diamond(111): unreconstructed. Each dangling bond bears H.", "series": [{"series": "surface segregation, as the crystal changes (dopant: Si; face: (111); cover: H)", "what_changes": "the crystal", "here": "diamond"}, {"series": "surface segregation, as the dopant changes (crystal: diamond; face: (111); cover: H)", "what_changes": "the dopant", "here": "Si"}, {"series": "surface segregation, as the face changes (dopant: Si; crystal: diamond; cover: H)", "what_changes": "the face", "here": "(111)"}], "method": {"slab": "The slab has 12 atomic layers, and was built at the bulk's r²SCAN+rVV10 lattice constants. Its lowest two layers are held, as is the underside's ending of H. The top's reconstruction and cover were chosen, and weren't tested against others. The dopant was relaxed from the lattice's sites. No other form, such as an interstitial, was searched for. For this record DFT relaxed all but the 48 held atoms of the slab's 224 (SiC₁₉₁H₃₂), in a periodic cell of 10.06 by 10.06 Å at 120° (0.88 nm²) that is 25 Å high.", "dft": "Plane-wave PAW DFT in our DFT code, with a cutoff of 510 eV (around which the plane waves fade out), a 2×2 mesh of k-points shifted from Γ by 0.5 and 0.5 of a step, Gaussian smearing of 0.02 eV and a dipole correction. Structures were converged on r²SCAN+rVV10's own forces, to 0.03 eV/Å unless a doubt says otherwise, by our optimiser, in which a learned potential only chooses the next point. Each energy is then a single point with a search for lower electronic states, magnetic ones included. The values in HSE06-D3(BJ), rev-vdW-DF2, RPBE and ωB97M-V are such single points on r²SCAN+rVV10's structures, and not those methods' own minima or saddles. RPBE has no dispersion term, so can put a state that dispersion binds, as it does a large adsorbed molecule, far too high.", "search": "Each slab was relaxed by DFT from the built lattice, with no search for rebuilt forms, so a lower form may exist."}, "known_errors": ["This sort of step missed our check against measurements. Against 6 measured segregation enthalpies on Si(001) and Ge(001), r²SCAN+rVV10 was off by 0.29 eV on average (53% of their mean size), and too low in 4. On the same structures the error was 0.30 eV (53%) in HSE06-D3(BJ), 0.26 eV (47%) in rev-vdW-DF2, 0.28 eV (51%) in RPBE. Of 9 differences over 0.3 eV between those cases, r²SCAN+rVV10 had the right sign in 8, and was off by 0.39 eV (72%) on average. The references are all one laboratory's, from growth that may not have reached equilibrium, and no compound was checked.", "On our structures, mostly of non-metals, VASP's single points repeated 133 of r²SCAN+rVV10's barriers to 0.008 eV on average (1% of their mean size), and 159 reaction energies to 0.012 eV (1%). A finer k-mesh moved such values by under 0.01 eV on average (under 1%), and by 0.17 eV at most.", "Segregation energies can depend more on the k-mesh than that average, where the dopant gives a carrier. A dopant can also give its carrier to the surface's own states, and its energy then needn't have levelled off by the deep reference's layer.", "Energies are electronic ones, extrapolated to no smearing, with no zero-point, thermal or entropy terms and no spin–orbit coupling. They hold for this slab and coverage, and the slab's size wasn't varied for this case."], "values": [{"quantity": "segregation energy to the top atomic layer", "definition": "The neutral slab's energy with the Si atom there, less that with it in the eighth atomic layer, so it's negative where the shallower site is favoured. There is one Si atom to 88 Å² of the face, so neither state is the dilute bulk's. In a covered site the Si atom starts bonded to that site's H.", "eV": {"r²SCAN+rVV10": -1.65, "HSE06-D3(BJ)": -1.52, "rev-vdW-DF2": -1.65, "RPBE": -1.57, "ωB97M-V": -1.66}, "agreement": "The slab's 4 methods with dispersion agree on the sign, and span 0.14 eV, or 8% of r²SCAN+rVV10's value. RPBE, without dispersion, has the same sign as r²SCAN+rVV10."}, {"quantity": "segregation energy to the second atomic layer", "definition": "As for the value before, at this site.", "eV": {"r²SCAN+rVV10": -1.35, "HSE06-D3(BJ)": -1.25, "rev-vdW-DF2": -1.26, "RPBE": -1.23, "ωB97M-V": -1.35}, "agreement": "The slab's 4 methods with dispersion agree on the sign, and span 0.10 eV, or 7% of r²SCAN+rVV10's value. RPBE, without dispersion, has the same sign as r²SCAN+rVV10."}, {"quantity": "segregation energy to the third atomic layer", "definition": "As for the value before, at this site.", "eV": {"r²SCAN+rVV10": -0.47, "HSE06-D3(BJ)": -0.47, "rev-vdW-DF2": -0.46, "RPBE": -0.47, "ωB97M-V": -0.49}, "agreement": "The slab's 4 methods with dispersion agree on the sign, and span 0.03 eV, or 6% of r²SCAN+rVV10's value. RPBE, without dispersion, has the same sign as r²SCAN+rVV10."}, {"quantity": "segregation energy to the fourth atomic layer", "definition": "As for the value before, at this site.", "eV": {"r²SCAN+rVV10": -0.09, "HSE06-D3(BJ)": -0.08, "rev-vdW-DF2": -0.09, "RPBE": -0.09, "ωB97M-V": -0.1}, "agreement": "The slab's 4 methods with dispersion agree on the sign, and span 0.02 eV. RPBE, without dispersion, has the same sign as r²SCAN+rVV10."}], "states": {"about": "All of these are r²SCAN+rVV10's, unless a key names another method. An atom's number is its place in the cell, and a bonded neighbour is any atom within about 1.3 times the sum of the covalent radii, which at a saddle can be a mere contact. A slab's gap and edges are those of the whole thin slab at its k-points, surface states and underside included, so they aren't the material's own. Those points omit Γ, so they can overstate even the slab's gap, and serve only to compare states. The dipole is the whole cell's, and is positive where its positive end is on top.", "each": [{"state": "Si in the top atomic layer", "formula": "SiC₁₉₁H₃₂", "forms_relaxed_by_dft": 1, "bonded_neighbours_Å": {"Si6": "H223 1.49, C18 1.77, C23 1.77, C22 1.77"}, "bader_charges_e": {"Si6": 2.95}, "gap_eV": {"r²SCAN+rVV10": 3.12, "HSE06-D3(BJ)": 3.5}, "band_edges_from_the_vacuum_eV": {"r²SCAN+rVV10": {"highest_filled": -3.7, "lowest_empty": -0.58}, "HSE06-D3(BJ)": {"highest_filled": -4.11, "lowest_empty": -0.62}}, "dipole_e_Å": -0.08, "positions_Å": "Si6 2.52 2.90 18.18; C18 2.52 1.32 17.38; C22 1.14 3.70 17.38; C23 3.89 3.70 17.38; H223 2.52 2.90 19.67"}, {"state": "Si in the second atomic layer", "formula": "SiC₁₉₁H₃₂", "forms_relaxed_by_dft": 1, "bonded_neighbours_Å": {"Si18": "C1 1.74, C6 1.74, C2 1.74, C34 1.84"}, "bader_charges_e": {"Si18": 3.03}, "gap_eV": {"r²SCAN+rVV10": 3.15, "HSE06-D3(BJ)": 3.53}, "band_edges_from_the_vacuum_eV": {"r²SCAN+rVV10": {"highest_filled": -3.65, "lowest_empty": -0.49}, "HSE06-D3(BJ)": {"highest_filled": -4.05, "lowest_empty": -0.52}}, "dipole_e_Å": -0.03, "positions_Å": "C1 1.05 0.61 18.02; C2 3.98 0.61 18.02; C6 2.52 3.15 18.02; Si18 2.52 1.45 17.62; C34 2.52 1.45 15.78"}, {"state": "Si in the third atomic layer", "formula": "SiC₁₉₁H₃₂", "forms_relaxed_by_dft": 1, "bonded_neighbours_Å": {"Si34": "C55 1.73, C54 1.73, C50 1.73, C18 1.77"}, "bader_charges_e": {"Si34": 3.05}, "gap_eV": {"r²SCAN+rVV10": 3.1, "HSE06-D3(BJ)": 3.47}, "band_edges_from_the_vacuum_eV": {"r²SCAN+rVV10": {"highest_filled": -3.64, "lowest_empty": -0.55}, "HSE06-D3(BJ)": {"highest_filled": -4.04, "lowest_empty": -0.58}}, "dipole_e_Å": -0.07, "positions_Å": "C18 2.52 1.45 17.69; Si34 2.52 1.45 15.92; C50 2.52 -0.15 15.27; C54 1.13 2.25 15.27; C55 3.91 2.25 15.27"}, {"state": "Si in the fourth atomic layer", "formula": "SiC₁₉₁H₃₂", "forms_relaxed_by_dft": 1, "bonded_neighbours_Å": {"Si54": "C34 1.72, C38 1.72, C33 1.72, C70 1.73"}, "bader_charges_e": {"Si54": 3.07}, "gap_eV": {"r²SCAN+rVV10": 3.13, "HSE06-D3(BJ)": 3.5}, "band_edges_from_the_vacuum_eV": {"r²SCAN+rVV10": {"highest_filled": -3.68, "lowest_empty": -0.55}, "HSE06-D3(BJ)": {"highest_filled": -4.08, "lowest_empty": -0.58}}, "dipole_e_Å": -0.07, "positions_Å": "C33 -0.15 1.37 15.91; C34 2.66 1.37 15.91; C38 1.26 3.80 15.91; Si54 1.26 2.18 15.32; C70 1.26 2.18 13.59"}, {"state": "Si in the eighth atomic layer", "formula": "SiC₁₉₁H₃₂", "forms_relaxed_by_dft": 1, "bonded_neighbours_Å": {"Si114": "C102 1.72, C98 1.72, C97 1.72, C130 1.72"}, "bader_charges_e": {"Si114": 3.07}, "gap_eV": {"r²SCAN+rVV10": 3.08, "HSE06-D3(BJ)": 3.46}, "band_edges_from_the_vacuum_eV": {"r²SCAN+rVV10": {"highest_filled": -3.62, "lowest_empty": -0.54}, "HSE06-D3(BJ)": {"highest_filled": -4.03, "lowest_empty": -0.57}}, "dipole_e_Å": -0.06, "positions_Å": "C97 1.11 0.64 11.79; C98 3.92 0.64 11.79; C102 2.52 3.07 11.79; Si114 2.52 1.45 11.22; C130 2.52 1.45 9.50"}]}, "run_times": ["r²SCAN+rVV10 relaxation in our DFT code, with the learned potential PET-MAD choosing the steps, 5 runs (224 atoms): 70 to 145 s each on 16 vCPUs (AMD EPYC, Intel Xeon).", "r²SCAN+rVV10 single point in our DFT code, with a search for lower electronic states, 5 runs (224 atoms): 117 to 203 s each on 16 vCPUs (AMD EPYC, AMD EPYC 9755, Intel Xeon, Intel Xeon 6975P-C).", "rev-vdW-DF2 single point in our DFT code, with a search for lower electronic states, 5 runs (224 atoms): 75 to 119 s each on 16 vCPUs (AMD EPYC, Intel Xeon).", "RPBE single point in our DFT code, with a search for lower electronic states, 5 runs (224 atoms): 51 to 202 s each on 16 vCPUs (AMD EPYC, AMD EPYC 9755, Intel Xeon).", "HSE06-D3(BJ) single point in our DFT code, with a search for lower electronic states, 5 runs (224 atoms): 533 to 945 s each on 16 vCPUs (AMD EPYC, AMD EPYC 9755, Intel Xeon).", "ωB97M-V single point in our DFT code, with a search for lower electronic states, 5 runs (224 atoms): 1,184 to 2,586 s each on 16 vCPUs (AMD EPYC, Intel Xeon)."]}